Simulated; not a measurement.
{"formula": "Mg3ZnO4", "space_group": "Pmmm", "property": "point defect", "of": {"defect": "N on O's site", "site": ["O", "2s", 0.5, 0, 0.2447]}, "method": {"name": "HSE06 supercell at one k-point, with the atoms held where r²SCAN left them after a search in PBEsol, and corrected for its size", "program": "VASP 6.6.1, with our DFT code for the band gap and the permittivities, and pydefect 0.10.1 for the correction"}, "notes": ["Each charge's spin was chosen at a k-point that splits degenerate levels, and in PBEsol unless another came close there, so a higher one may be the true one. Only the nearest neighbours are listed, so longer bonds may be left out.", "The remaining notes are on the crystal's structure and ground state.", "The gap in r²SCAN is typically 20 to 30% too narrow, by our tests."], "caution": "Some of these results are doubtful; see the notes after them.", "structure": {"cell": {"a": 2.988, "b": 4.219, "c": 5.968}, "sites": [["Mg", "1a", 0, 0, 0], ["Mg", "2t", 0.5, 0.5, 0.2501], ["Zn", "1c", 0, 0, 0.5], ["O", "1e", 0, 0.5, 0], ["O", "1g", 0, 0.5, 0.5], ["O", "2s", 0.5, 0, 0.2447]], "relaxed_in": "r²SCAN", "starting_structure": "a calculated one from the Alexandria database"}, "values": {"host_band_gap_eV": 4.88, "stable_charges": [1, 0, -1], "transition_levels": [{"charges": "+1/0", "above_valence_band_eV": 0.69, "below_conduction_band_eV": 4.18}, {"charges": "0/-1", "above_valence_band_eV": 1.58, "below_conduction_band_eV": 3.3}]}, "ground_state": {"method": "r²SCAN", "program": "our DFT code", "energy_above_hull_meV_per_atom": 23, "magnetic_order": "none"}, "notes_on_the_results": {"notes": ["Charges from +1 to −1 were calculated, in a supercell of 96 atoms whose images lie 10.3 Å apart. There, at one mean-value k-point, away from Γ, VASP relaxed eleven defect structures with PBEsol, and then, with r²SCAN, the best at each charge that the defect held. A relaxation stops, often at its first step in the second functional, once it is predicted to gain under 4 meV more in the first or 8 meV in the second, and that gain is counted. One that runs out of steps may have up to 50 meV left. The size correction (after Kumagai and Oba) uses a static permittivity of 11.9 to 13.0 by axis. Of three sites it is on the one that is lowest at a charge of −1, by 0.00 and 0.65 eV in PBEsol. Its other charges were started only there, and on another site its levels may differ.", "VASP then ran HSE06 on three of the defect's structures and on the perfect cell, with the atoms held. Those are the states that were stable in r²SCAN or might become so, and the hybrid hasn't tested any other charge. The valence-band top is the perfect cell's highest level, moved by r²SCAN's step from its k-point to the true top, and the gap of 4.9 eV is HSE06's by our DFT code.", "As the Fermi level rises through the gap, the defect's charge goes from +1 to 0, then −1. (+1/0) lies 0.69 eV above the valence-band top and 4.18 eV below the conduction-band bottom. (0/−1) lies 1.58 eV above the valence-band top and 3.30 eV below the conduction-band bottom.", "Counting from the valence-band top, the study from r²SCAN's energies, in the same gap, has (+1/0) at 1.10 eV; (0/−1) at 1.84 eV.", "At a charge of −1, it has 2 Zn at 2.00 Å and 4 Mg at 2.09 Å, where O had 4 Mg at 2.10 Å and 2 Zn at 2.13 Å. At a charge of 0, with one unpaired electron and 59% of the atoms' spin on one N, it has 2 Zn at 2.07 Å and 4 Mg at 2.14 to 2.18 Å, where O had 4 Mg at 2.10 Å and 2 Zn at 2.13 Å. At a charge of +1, with two unpaired electrons and 53% of the atoms' spin on one N, it has 2 Zn at 2.08 Å and 4 Mg at 2.17 to 2.25 Å, where O had 4 Mg at 2.10 Å and 2 Zn at 2.13 Å.", "HSE06 often makes so wide a gap too narrow, by a few tenths of an eV or, in the widest, by over 2 eV, so levels may lie further from one edge or both than is given, and one just inside the true gap may be missed.", "Another form of this crystal is 1 meV per atom lower, so this one may be unstable to a distortion that this supercell can't hold."], "on_the_method": {"known_error": "Only two deep acceptors' levels were checked, which were 0.06 and 0.13 eV deeper than measured."}}, "run_times": {"this_property": ["Our DFT code, r²SCAN single point (8 atoms, 120 k-points): 6 s on 4 vCPUs (AMD EPYC).", "Our DFT code, HSE06 single point with band energies (8 atoms, 108 k-points, bands at 4 k-points): 30 s on 16 vCPUs (AMD EPYC).", "Our DFT code, r²SCAN single point with band energies (8 atoms, 256 k-points, bands at 4 k-points): 6 s on 4 vCPUs (AMD EPYC).", "Our DFT code, r²SCAN DFPT Γ-point phonons, permittivity and Born charges with their ground state (8 atoms, 120 k-points, further k-points of its own for the field's response): 13 s on 16 vCPUs (AMD EPYC).", "pydefect, finite-size charge corrections, 13 runs: 2 to 3 s each on 4 vCPUs, summing to 29 s.", "Its runs, timed or not, include those on the perfect crystal, and the semilocal search for the defect's structures."]}}